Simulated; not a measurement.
{"formula": "Ac3PaP2N8", "space_group": "P-3m1", "property": "spin–orbit splittings at the band edges", "method": {"name": "r²SCAN with spin–orbit coupling", "program": "dft", "known_error": "In our tests on 11 semiconductors with no atom heavier than tellurium, r²SCAN's split-off energies were typically 5% under the measured ones (in Carrier and Wei, arXiv:cond-mat/0403409), while its gaps are usually too narrow, and its spin splittings have had only one test against measurement (Sakano et al., arXiv:1205.3005)."}, "notes": ["The bands, and so the gap, were made self-consistent with spin–orbit coupling, with no atom moved.", "The crystal has an inversion, which with time reversal keeps every level twofold, so no band's spins are split.", "The remaining notes are on the crystal's structure and ground state.", "Few compounds of Pa have been made, so a missing competing phase is likelier than usual.", "The gap in r²SCAN is typically 20 to 30% too narrow, by our tests.", "With spin–orbit coupling a gap in r²SCAN is usually too narrow, so it needn't be nearer the real one than the gap without."], "values": {"r²SCAN_gap_without_the_coupling_eV": 1.91, "r²SCAN_gap_with_the_coupling_eV": 1.75, "valence_top_at": "Γ", "conduction_bottom_at": "L", "valence_spin_splitting_meV": 0, "valence_spin_splitting_coefficient_α_eV_Å": 0, "conduction_spin_splitting_meV": 0, "conduction_spin_splitting_coefficient_α_eV_Å": 0}, "structure": {"cell": {"a": 5.752, "c": 7.31}, "sites": [["Ac", "1a", 0, 0, 0], ["Ac", "2d", "1/3", "2/3", 0.3181], ["Pa", "1b", 0, 0, 0.5], ["P", "2d", "1/3", "2/3", 0.7805], ["N", "2d", "1/3", "2/3", 0.9983], ["N", "6i", 0.1793, 0.8207, 0.6892]], "relaxed_in": "r²SCAN", "starting_structure": "a calculated one from the Alexandria database"}, "ground_state": {"method": "r²SCAN", "program": "dft", "energy_above_hull_meV_per_atom": 0, "magnetic_order": "none"}, "notes_on_the_results": {"notes": ["Without the coupling, neither edge is a threefold level that lies clear of the other bands, so no split-off energy is given."]}, "run_times": {"this_property": ["r²SCAN+SOC single point with band energies (14 atoms, 4×4×4 k-mesh, with a search for the band edges over many further k-points): 4.4 min on 16 vCPUs (Intel Xeon)."]}}